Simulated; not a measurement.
{"formula": "Sc2MgZn5", "space_group": "Amm2", "property": "plasma frequency and Fermi velocity", "method": {"name": "r²SCAN", "program": "The DFT code and BoltzTraP2 26.3.1", "known_error": "In our tests on 28 metals, its plasma frequencies missed the measured ones by 13% in the median and were mostly too high, most of all in the magnets Fe and FeSn, at 1.7 and 2.6 times the measured."}, "notes": ["BoltzTraP2 interpolated the bands from 657 irreducible k-points. The sums over the Fermi surface are at 300 K, without spin–orbit coupling. The plasma frequency is Drude's, unscreened. All electrons are taken to have one mean free path λ, which isn't calculated. Correlations that make electrons heavier are left out."], "caution": "The crystal's structure or ground state is in some doubt; see the notes after the results.", "values": {"plasma_frequency_eV": 4.6, "rms_fermi_velocity_1e5_m_per_s": 5.48, "resistivity_times_mean_free_path_1e-16_ohm_m2": 13.8, "lowest_plasma_frequency_eV": 4.05, "highest_plasma_frequency_eV": 5.27, "resistivity_times_mean_free_path_along_best_axis_1e-16_ohm_m2": 10.4, "resistivity_times_mean_free_path_along_worst_axis_1e-16_ohm_m2": 17.1}, "structure": {"cell": {"a": 4.386, "b": 6.405, "c": 9.649}, "sites": [["Sc", "2a", 0, 0, 0], ["Sc", "2b", 0.5, 0, 0.2673], ["Mg", "2a", 0, 0, 0.4722], ["Zn", "2b", 0.5, 0, 0.8055], ["Zn", "4d", 0, 0.2119, 0.7314], ["Zn", "4e", 0.5, 0.2156, 0.5436]], "relaxed_in": "r²SCAN", "starting_structure": "a calculated one from the Open Quantum Materials Database"}, "ground_state": {"method": "r²SCAN", "program": "dft", "energy_above_hull_meV_per_atom": 63, "magnetic_order": "none"}, "notes_on_the_results": {"notes": ["The plasma frequency is 5.27 eV along a, 4.40 along c and 4.05 along b, with a root mean square of 4.60. On their own k-mesh, these sums have 0.46 states per eV and atom at the Fermi level.", "The resistivity times λ is 10.4 × 10⁻¹⁶ Ω m² along a, 16.1 along c and 17.1 along b, with a harmonic mean of 13.8.", "The remaining notes are on the crystal's structure and ground state.", "The crystal's relaxation moved far from the starting structure."]}, "run_times": {"this_property": ["r²SCAN single point with band energies (8 atoms, 336 k-points, bands at 105 k-points): 22 s on 4 vCPUs (AMD EPYC).", "r²SCAN single point with band energies, 4 runs (8 atoms, 336 k-points): from 13 s (bands at 320 k-points) to 18 s (bands at 657 k-points) on 16 vCPUs (AMD EPYC), summing to 62 s.", "BoltzTraP2, band interpolation and Boltzmann transport, 3 runs (8 atoms, 6 bands): from 6 s (105 irreducible k-points) to 9 s (257 irreducible k-points) on 4 vCPUs (AMD EPYC), summing to 21 s.", "Together these used 19 vCPU-minutes."]}}